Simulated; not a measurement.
{"formula": "CsTa3O6(SeO3)2", "space_group": "P-3m1", "property": "the band gap in LAK, TASK, mTASK or HLE17, semilocal stand-ins for a hybrid", "method": {"name": "a meta-GGA made for gaps, starting from the crystal as relaxed in r²SCAN", "program": "VASP 6.6.1", "settings": {"functional": "HLE17"}, "run_in": "HLE17", "in_general": "Each meta-GGA is self-consistent on the ground state's structure and magnetic order, without spin–orbit coupling. In our tests against measured gaps, mean errors for s–p semiconductors and wide-gap insulators were: TASK +0.1 and −0.5 eV, mTASK +0.4 and +0.5, LAK −0.2 and −2.4, HLE17 −0.3 and −1.7, and r²SCAN −0.6 and −2.5. All were low for oxides with empty d shells, and TASK averaged −0.7 in oxides and fluorides. VASP gives the levels, and our own scripts find the band edges. Any check in GPAW calls Libxc through a wrapper of our own for LAK and HLE17, and makes some of its PAW files afresh.", "caveats": ["HLE17's authors scaled its exchange and correlation empirically, partly to match semiconductors' measured band gaps, and this crystal may have been among those used."]}, "structure": {"cell": {"a": 5.549, "c": 10.662}, "sites": [["Cs", "1a", 0, 0, 0], ["Ta", "1b", 0, 0, 0.5], ["Ta", "2d", "1/3", "2/3", 0.3016], ["Se", "2d", "1/3", "2/3", 0.7501], ["O", "6i", 0.1658, 0.8342, 0.3918], ["O", "6i", 0.4925, 0.5075, 0.8233]], "relaxed_in": "r²SCAN", "starting_structure": "a measured one from the Crystallography Open Database"}, "values": {"band_gap_in_HLE17_in_eV": 2.8, "excess_of_the_least_direct_gap_over_the_band_gap_in_HLE17_in_eV": 0}, "notes_on_the_results": {"notes": ["Band gap in HLE17, by VASP, on the structure that r²SCAN gave: 2.80 eV, direct, at Γ.", "Band gap in r²SCAN itself, by our DFT code in the ground state: 3.16 eV, direct, at Γ."]}, "run_times": {"this_calculation": ["VASP, HLE17 ground state and band-edge search (18 atoms, 48 k-points): 3.8 min on 16 vCPUs (Intel Xeon)."]}}